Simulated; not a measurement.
{"formula": "BiCdSe2I", "space_group": "C2/m", "property": "Seebeck coefficient against doping and temperature", "of": {"carriers": "holes"}, "method": {"name": "Boltzmann equation at a constant relaxation time, on r²SCAN's bands with spin–orbit coupling and without rVV10", "program": "The DFT code and BoltzTraP2 26.3.1", "known_error": "In our only tests with gaps over 1 eV in r²SCAN, on three oxides and TiCoSb, whose gaps reach 2.2 eV, it fell short of all 14 measured coefficients, typically by a third. Our checks add no k-points between the lines that a note describes, so a value can occasionally be off by several times what they show, above all where many bands cross near an edge, as in a supercell."}, "notes": ["Each mass is that of one parabolic band with as many holes and the same conductivity or Seebeck coefficient. Those are of the holes alone, and count the undoped crystal's own among them.", "The values without an axis are for grains of all orientations side by side. In so low a symmetry the axes are the conductivity's principal ones, which are found anew at each doping and temperature.", "While one sign of carrier conducts, the coefficient depends on how the relaxation time changes with energy, and not on its length. The second set of values has scattering in proportion to the density of states, which in doped crystals missed measurements by more, nearly always falling short, and sometimes had the wrong sign.", "Doping only moves the Fermi level in the static crystal's bands, which is crude at 10²¹ per cm³. Phonon drag and polarons are left out, and whether the crystal can be so doped or so heated isn't calculated.", "The remaining notes are on the crystal's structure and ground state.", "Without spin–orbit coupling, the gap in r²SCAN+rVV10 of a compound of Pb, Bi or Po can be far wider than the real one, as it is in PbTe and Bi₂Te₃.", "With spin–orbit coupling a gap in r²SCAN+rVV10 is usually too narrow, so it needn't be nearer the real one than the gap without."], "caution": "Some of these results are doubtful; see the notes after them.", "structure": {"cell": {"a": 13.636, "b": 4.193, "c": 10.19, "beta": 91.44}, "sites": [["Bi", "4i", 0.2846, 0, 0.1874], ["Cd", "2a", 0, 0, 0], ["Cd", "2c", 0, 0, 0.5], ["Se", "4i", 0.0795, 0, 0.7582], ["Se", "4i", 0.3578, 0, 0.9419], ["I", "4i", 0.3602, 0, 0.5754]], "relaxed_in": "r²SCAN+rVV10", "starting_structure": "a calculated one from the Materials Project"}, "values": {"net_doping_per_cm3": [1e+18, 1e+19, 1e+20, 1e+21], "seebeck_coefficient_microvolt_per_K": {"300 K": [567, 376, 223, 107], "600 K": [733, 535, 343, 170], "900 K": [754, 594, 397, 208]}, "seebeck_coefficient_with_scattering_by_density_of_states_microvolt_per_K": {"300 K": [425, 231, 67, 35], "600 K": [581, 384, 197, 81], "900 K": [584, 477, 285, 130]}, "seebeck_coefficient_by_axis_microvolt_per_K": {"best conducting": {"300 K": [567, 376, 219, 102], "600 K": [726, 529, 336, 164], "900 K": [713, 587, 391, 202]}, "second": {"300 K": [560, 371, 238, 117], "600 K": [747, 549, 356, 179], "900 K": [794, 604, 407, 216]}, "third": {"300 K": [574, 380, 213, 102], "600 K": [727, 529, 337, 168], "900 K": [776, 591, 394, 206]}}, "conductivity_over_relaxation_time_1e18_per_ohm_m_s": {"300 K": [0.027, 0.26, 2.3, 18], "600 K": [0.018, 0.18, 1.8, 16], "900 K": [0.016, 0.15, 1.5, 14]}, "conductivity_over_relaxation_time_by_axis_1e18_per_ohm_m_s": {"best conducting": {"300 K": [0.037, 0.36, 3.3, 24], "600 K": [0.025, 0.25, 2.4, 21], "900 K": [0.021, 0.2, 2.0, 18]}, "second": {"300 K": [0.023, 0.23, 2.0, 18], "600 K": [0.018, 0.18, 1.7, 16], "900 K": [0.016, 0.15, 1.5, 14]}, "third": {"300 K": [0.019, 0.19, 1.7, 12], "600 K": [0.013, 0.13, 1.3, 11], "900 K": [0.011, 0.1, 1.0, 9.4]}}, "undoped_seebeck_coefficient_microvolt_per_K": {"600 K": -364, "900 K": -226}, "undoped_seebeck_coefficient_with_scattering_by_density_of_states_microvolt_per_K": {"600 K": -650, "900 K": -550}, "undoped_seebeck_coefficient_by_axis_microvolt_per_K": {"best conducting": {"600 K": -684, "900 K": -476}, "second": {"600 K": 494, "900 K": 486}, "third": {"600 K": 226, "900 K": 317}}, "undoped_conductivity_over_relaxation_time_1e18_per_ohm_m_s": {"600 K": 4.1e-05, "900 K": 0.0047}, "undoped_conductivity_over_relaxation_time_by_axis_1e18_per_ohm_m_s": {"best conducting": {"600 K": 8.6e-05, "900 K": 0.01}, "second": {"600 K": 2e-05, "900 K": 0.0022}, "third": {"600 K": 1.8e-05, "900 K": 0.0018}}, "undoped_carriers_of_each_sign_per_cm3": {"600 K": 750000000000000.0, "900 K": 1e+17}, "fermi_level_below_the_valence_band_top_eV": {"300 K": [-0.09, -0.03, 0.04, 0.14], "600 K": [-0.28, -0.16, -0.03, 0.11], "900 K": [-0.49, -0.31, -0.13, 0.06]}, "conductivity_mass_in_electron_masses": {"300 K": [1.1, 1.1, 1.2, 1.6], "600 K": [1.5, 1.5, 1.6, 1.8], "900 K": [1.9, 1.9, 1.9, 2.0]}, "seebeck_mass_in_electron_masses": {"300 K": [1.8, 1.9, 2.5, 3.9], "600 K": [3.2, 3.2, 3.3, 3.7], "900 K": [3.4, 3.4, 3.4, 3.4]}, "highest_power_factor_over_relaxation_time_1e10_W_per_m_K2_s": {"300 K": 21, "600 K": 45, "900 K": 60}, "doping_at_that_power_factor_per_cm3": {"300 K": 8e+20, "600 K": 1e+21, "900 K": 1e+21}, "seebeck_coefficient_at_that_power_factor_microvolt_per_K": {"300 K": 116, "600 K": 170, "900 K": 208}, "gap_of_these_bands_eV": 1.27}, "ground_state": {"method": "r²SCAN+rVV10", "program": "dft", "energy_above_hull_meV_per_atom": 3, "magnetic_order": "none"}, "notes_on_the_results": {"notes": ["The undoped crystal's own electrons and holes change the coefficient by 10 μV/K or more up to 10¹⁸ per cm³ at 900 K, and the second set's often at heavier doping and lower temperature too. Those values hang on the gap, and on giving electrons and holes the same relaxation time. r²SCAN usually makes a gap too narrow. HSE06 gives these bands a gap of 1.58 eV.", "The bands have a gap of 1.27 eV, against a gap of 1.70 eV without spin–orbit coupling.", "Within 0.3 eV of their top, the valence bands have maxima at the zone-boundary point k = (1, 0, 0) (one valley), at a point near k = (0.83, 0, −0.19) (2 valleys, 0.11 eV lower), at a point near k = (0, 0.31, 0.5) (2 valleys, 0.12 eV lower), at the zone-boundary point k = (0, 0, 0.5) (one valley, 0.18 eV lower) and further off at other points. Here k is in the reciprocal axes of the conventional cell. Valleys with a barrier of under 15 meV between them count as one. Where two bands cross, the interpolation can make the crossing look like a valley.", "The sums count the calculated bands' states within 1.2 eV of the band edges, with BoltzTraP2's limit on the Fermi function's argument (fd._FD_XMAX) set to 60. For the second set, our script finds the mean squared velocity at each energy in bins of 0.005 meV, on up to eight randomly shifted k-meshes.", "BoltzTraP2 interpolated the bands from 1,000 k-points that symmetry leaves distinct, and misses further points near the edges by about 1 meV. The crystal's lattice planes lie up to 10.2 Å apart, so each k-point near a band edge was put on a line of 12 across the zone, at right angles to those planes. As a check, the sums were repeated with lines of half as many, and with a Fourier series that is smoother from one line to the next, each time with other random shifts. That changes the given tables of Seebeck coefficients and conductivities by 2% or less, with a coefficient's size taken as at least 86 μV/K and at most 500.", "The undoped values hang on the gap, and the coefficient above all on the assumption that electrons and holes have the same relaxation time. At 600 K they hold only for a perfect crystal, since a real one's defects can outnumber so few carriers. At 300 K so few carriers cross the gap that they aren't given.", "The highest power factor is sought among the dopings of 10¹⁷ to 10²¹ per cm³ that give the coefficient the carriers' own sign, and leave the Fermi level within 0.5 eV of the gap. At 600 and 900 K it is still rising at one of those limits."]}, "run_times": {"this_property": ["r²SCAN single point, 2 runs (10 atoms): 11 s (40 k-points) and 20 s (144 k-points) on 4 vCPUs (AMD EPYC).", "r²SCAN single point with band energies (10 atoms, 40 k-points, bands at 78 k-points): 12 s on 16 vCPUs (AMD EPYC).", "r²SCAN single point with band energies, 2 runs (10 atoms, 40 k-points): 15 s (bands at 10 k-points) and 30 s (bands at 51 k-points) on 4 vCPUs (AMD EPYC).", "r²SCAN+SOC single point with band energies, 4 runs (10 atoms, 40 k-points): from 25 s (bands at 43 k-points) to 74 s (bands at 227 k-points) on 16 vCPUs (AMD EPYC), summing to 3.3 min.", "r²SCAN+SOC single point with band energies, 3 runs (10 atoms, 40 k-points): from 87 s (bands at 169 k-points) to 2.1 min (bands at 170 k-points) on 16 vCPUs (Intel Xeon), summing to 5.5 min.", "BoltzTraP2, band interpolation and Boltzmann transport, 3 runs (10 atoms, 10 bands): from 16 s (715 irreducible k-points) to 20 s (1,000 irreducible k-points) on 4 vCPUs (AMD EPYC), summing to 53 s.", "BoltzTraP2, band interpolation and search for valleys (10 atoms, 10 bands, 497 irreducible k-points): 4 s on 4 vCPUs (AMD EPYC).", "Together these used 2.5 vCPU-hours."]}}